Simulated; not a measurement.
{"formula": "Tl4MnSc3Se8", "space_group": "R-3m", "property": "magnetic ground state among collinear orders", "method": {"name": "r²SCAN+rVV10", "program": "dft", "known_error": "On metals of V to Ni other than oxides and halides in our tests, it told rightly whether a magnet has a net moment or is an antiferromagnet in 82 of 96, made strong magnets' net moments 14% too large on average, and gave moments to 13 of 22 that have no magnetic order. Its competing phases and elements may have used any of our builds. Put on one zero, their energies agreed within 0.13 meV per atom in nine of ten, but about one magnetic run in fifty ended in another state."}, "notes": ["The moments are spins alone, and a site's is that within a sphere whose radius is about 0.4 of its atom's shortest bond.", "The values with spin–orbit coupling rest on a further run, with no atom moved and the spins started along c. All the others leave it out.", "The polarisation is averaged over about 0.1 eV.", "Moments that are too large can reverse the polarisation's sign, as they do in iron.", "In our tests, without rVV10, r²SCAN made most magnetic metals' net moments too large, a few by over half. A weak moment can be several times too large, and even a large one may not be real.", "Without a U, r²SCAN+rVV10 can turn an insulating sulfide or selenide with moments into a metal, as r²SCAN did GaV₄S₈ in our tests, though most such metals had no gap in HSE06 either."], "caution": "Some of these results are doubtful; see the notes after them.", "values": {"magnetic_order": "ferromagnetic", "kind_of_order_is_decided_in_this_method": true, "net_moment_μB_per_formula_unit": 4.34, "magnetisation_T": 0.13, "site_moments_μB": {"Mn": 4.18}, "spin_polarisation_at_fermi_level_percent": 72, "with_spin_orbit": {"sizes_of_spin_moments_μB": {"Mn": 4.18}, "net_spin_moment_μB_per_formula_unit": 4.4}, "without_it_on_the_same_k_points": {"sizes_of_spin_moments_μB": {"Mn": 4.19}, "net_spin_moment_μB_per_formula_unit": 4.41}, "list_of_orders": [{"order": "parallel spins", "energy_meV_per_magnetic_atom": 0}, {"order": "spins opposed in 2/3 of the Mn–Mn pairs at 7.85 Å and 2/3 at 8.79 Å", "energy_meV_per_magnetic_atom": 9.5}, {"order": "spins opposed in 1/3 of the Mn–Mn pairs at 7.85 Å and 1/6 at 8.79 Å", "energy_meV_per_magnetic_atom": 32}, {"order": "spins opposed in 2/3 of the Mn–Mn pairs at 7.85 Å and 1/3 at 8.79 Å", "energy_meV_per_magnetic_atom": 73}]}, "structure": {"cell": {"a": 7.851, "c": 22.569}, "sites": [["Tl", "3a", 0, 0, 0], ["Tl", "9e", 0.5, 0, 0], ["Mn", "3b", 0, 0, 0.5], ["Sc", "9d", 0.5, 0, 0.5], ["Se", "6c", 0, 0, 0.2328], ["Se", "18h", 0.1647, 0.8353, 0.5652]], "relaxed_in": "r²SCAN+rVV10", "starting_structure": "a calculated one from the Alexandria database"}, "ground_state": {"method": "r²SCAN+rVV10", "program": "dft", "energy_above_hull_meV_per_atom": 17}, "notes_on_the_results": {"notes": ["By their coarse meshes of k-points, the list's energies can be several meV off.", "This is the lowest state found from seven collinear starts. The list's distances and energies, per Mn, are from rougher runs with fewer k-points, on the structure relaxed from parallel spins. With the two compared states relaxed and with the full k-points, the best other state lies 9.0 meV per Mn higher. The list leaves out further states, from +105 up.", "The ground state's Fermi level lies about 0.8 eV below a gap of about 0.7 eV, with 1 hole between them for every 16 atoms."]}}